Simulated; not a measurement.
{"formula": "Fe4Rh2GaSi", "space_group": "P-4m2", "property": "plasma frequency and Fermi velocity", "method": {"name": "r²SCAN", "program": "The DFT code and BoltzTraP2 26.3.1", "known_error": "In our tests on 28 metals, its plasma frequencies missed the measured ones by 13% in the median and were mostly too high, most of all in the magnets Fe and FeSn, at 1.7 and 2.6 times the measured."}, "notes": ["BoltzTraP2 interpolated the bands from 468 irreducible k-points. The sums over the Fermi surface are at 300 K, without spin–orbit coupling. The plasma frequency is Drude's, unscreened. All electrons are taken to have one mean free path λ, which isn't calculated. Correlations that make electrons heavier are left out.", "These are the figures of the magnetic order that is given, and can change much with that order.", "The remaining notes are on the crystal's structure and ground state.", "r²SCAN puts the magnetic metals Cr, Fe and Co too low in energy beside many of their compounds, so one that has been made can seem unstable, most of all where that element is among its competing phases.", "r²SCAN can give a metal moments that are too large, or that the real one lacks, and can choose the wrong order."], "structure": {"cell": {"a": 4.119, "c": 5.832}, "sites": [["Fe", "1a", 0, 0, 0], ["Fe", "1c", 0.5, 0.5, 0.5], ["Fe", "2g", 0, 0.5, 0.2555], ["Rh", "2g", 0, 0.5, 0.7413], ["Ga", "1b", 0.5, 0.5, 0], ["Si", "1d", 0, 0, 0.5]], "relaxed_in": "r²SCAN", "starting_structure": "a calculated one from the Open Quantum Materials Database"}, "values": {"plasma_frequency_eV": 4.74, "rms_fermi_velocity_1e5_m_per_s": 4.15, "resistivity_times_mean_free_path_1e-16_ohm_m2": 11.1, "lowest_plasma_frequency_eV": 4.7, "highest_plasma_frequency_eV": 4.82, "resistivity_times_mean_free_path_along_best_axis_1e-16_ohm_m2": 10.9, "resistivity_times_mean_free_path_along_worst_axis_1e-16_ohm_m2": 11.3, "spin_polarisation_of_current_percent": 66}, "ground_state": {"method": "r²SCAN", "program": "dft", "energy_above_hull_meV_per_atom": 66, "magnetic_order": "ferromagnetic"}, "notes_on_the_results": {"notes": ["The plasma frequency is 4.70 eV in the ab plane and 4.82 along c, with a root mean square of 4.74.", "The resistivity times λ is 11.3 × 10⁻¹⁶ Ω m² in the ab plane and 10.9 along c, with a harmonic mean of 11.1.", "The mean plasma frequency is 4.32 eV for the majority spin and 1.96 eV for the minority spin, which add in squares. In these sums the two spins have 0.24 and 0.38 states per eV and atom, with root-mean-square velocities of 6.05 and 2.19 × 10⁵ m/s. With one relaxation time, the current's spin polarisation is 66%, in favour of the majority spin."]}, "run_times": {"this_property": ["r²SCAN single point with band energies, 5 runs (8 atoms, 864 k-points, spin-polarised): from 20 s (bands at 84 k-points) to 37 s (bands at 320 k-points) on 16 vCPUs (AMD EPYC), summing to 2.3 min.", "BoltzTraP2, band interpolation and Boltzmann transport, 3 runs (8 atoms, 10 bands): from 16 s (84 irreducible k-points) to 18 s (468 irreducible k-points) on 4 vCPUs (Intel Xeon), summing to 50 s.", "Together these used 40 vCPU-minutes."]}}